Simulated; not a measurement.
{"formula": "ScPd3Ga2", "space_group": "P-3m1", "property": "orbital make-up of the electronic states", "method": {"name": "r²SCAN, with Löwdin's projections of the states", "program": "our DFT code", "known_error": "In our tests on 61 crystals, our DFT code and VASP agreed within 0.05 eV on a centre and 1 point on a share nine times in ten, but another choice of orbitals often changes a share by 10 to 60% of itself, and typically moves a centre by 0.1 eV, or by 0.3 for an early metal's d and 0.7 for a metal's p."}, "notes": ["Our DFT code projects the states on free atoms' orbitals, made orthogonal by Löwdin's method, and our own script averages over energy, so counts and shares are approximate.", "A shell's centre is the mean energy of the middle 80% of its filled states, over all its element's atoms, and its marks are the means around their 10% and 90% points. Its count includes its share of the bonds, so a formally empty shell has one too.", "Energies are from the Fermi level, and states are counted down to −12 eV, or −17 for Sc 3d, Ga 4s and Ga 4p. A shell may have gaps between its marks, so its centre is a mean and needn't be a level. Weight in a distant band can pull a mark far out, and the centre too.", "Densities of states are of both spins, and are converged to about 5%, except beside narrow peaks and in dips. Those at the Fermi level are averaged over about 0.1 eV, so beside a steep edge they take in its tail.", "The rest of the states lies in shells that aren't named, such as most elements' outer s, or in no orbital, as between the atoms. Most metals' empty p shells aren't projected on, so their neighbours' counts and shares take in part of that weight.", "The d shell of Sc is wide enough to take in part of the neighbours' states, so its weight in the filled states and at the Fermi level can be too high."], "caution": "The crystal's structure or ground state is in some doubt; see the notes after the results.", "structure": {"cell": {"a": 4.43, "c": 10.942}, "sites": [["Sc", "2d", "1/3", "2/3", 0.1712], ["Pd", "2c", 0, 0, 0.272], ["Pd", "2d", "1/3", "2/3", 0.4275], ["Pd", "2d", "1/3", "2/3", 0.922], ["Ga", "1a", 0, 0, 0], ["Ga", "1b", 0, 0, 0.5], ["Ga", "2d", "1/3", "2/3", 0.6734]], "relaxed_in": "r²SCAN", "starting_structure": "a calculated one from the Alexandria database"}, "values": {"filled_shells": {"Sc 3d": {"electrons_per_atom": 1.7, "centre_eV": -2.82, "lower_mark_eV": -5.9, "upper_mark_eV": -0.3}, "Pd 4d": {"electrons_per_atom": 9.3, "centre_eV": -3.66, "lower_mark_eV": -5.2, "upper_mark_eV": -2.1}, "Ga 4s": {"electrons_per_atom": 1.1, "centre_eV": -7.23, "lower_mark_eV": -9.2, "upper_mark_eV": -2.1}, "Ga 4p": {"electrons_per_atom": 2.3, "centre_eV": -3.54, "lower_mark_eV": -6.7, "upper_mark_eV": -0.5}}, "states_at_the_fermi_level_per_eV_per_atom": 0.4, "mean_states_per_eV_per_atom_in_ranges_from_the_fermi_level": {"−1.5 to 0 eV": 0.42, "−0.3 to 0 eV": 0.43, "0 to 0.3 eV": 0.39, "0 to 1.5 eV": 0.41}, "shares_at_the_fermi_level_percent": {"Ga 4p": 33, "Pd 4d": 28, "Sc 3d": 24, "Ga 4s": 5, "the rest": 10}, "states_at_the_fermi_level_per_eV_per_atom_of_its_element": {"Sc 3d": 0.57, "Pd 4d": 0.22, "Ga 4s": 0.063, "Ga 4p": 0.4}}, "ground_state": {"method": "r²SCAN", "program": "our DFT code", "energy_above_hull_meV_per_atom": 44, "magnetic_order": "none"}, "notes_on_the_results": {"notes": ["Within 1.5 eV of the Fermi level the density of states, per eV and atom and averaged over about 0.1 eV, is highest (0.68) at −0.85 eV. It stays above half of that from −1.08 to +0.33 eV. Within 1.5 eV of the Fermi level it is lowest (0.18) at −1.40 eV.", "The remaining notes are on the crystal's structure and ground state.", "The crystal lies 44 meV per atom above another structure of this formula, one built by analogy with a form of YPd₃Ga₂, in space group P6_3/mmc."]}, "run_times": {"this_property": ["Our DFT code, r²SCAN single point with density of states (12 atoms, 324 k-points, 1,734-point k-mesh for the density of states): 25 s on 16 vCPUs (AMD EPYC)."]}}